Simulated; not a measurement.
{"formula": "CrVSe4", "space_group": "P2/m", "property": "electric field gradients and quadrupole couplings", "method": {"name": "r²SCAN+rVV10", "program": "dft", "known_error": "In our tests on 74 crystals, none a known magnet or with a U, 83 quadrupole couplings lay typically 10% from the measured ones, but small ones can be far off, and in four salts with nearly degenerate d orbitals Fe's Mössbauer splittings were mostly 1.6 to 3 times too large."}, "notes": ["The gradients are for atoms at rest. Vzz is the tensor's principal value of largest size. A coupling is the size of eQVzz/h, for the isotope's tabulated quadrupole moment Q (Stone, IAEA, INDC(NDS)-0833, 2021). A site's number counts its element's sites in the structure's order.", "The gradients are those of the magnetic state, whose order, uneven filling of the orbitals or slight distortion can give a site a gradient or an asymmetry that the structure's symmetry forbids. Where it makes a site's atoms differ, the largest is given. An NQR line leaves out the hyperfine field of that order, which would split it.", "The remaining notes are on the crystal's structure and ground state.", "Without a U, r²SCAN+rVV10 can turn an insulating sulfide or selenide with moments into a metal, as r²SCAN did GaV₄S₈ in our tests, though most such metals had no gap in HSE06 either.", "r²SCAN+rVV10 can give a metal moments that are too large, or that the real one lacks, and can choose the wrong order."], "caution": "Some of these results are doubtful; see the notes after them.", "values": {"sites": {"Cr": {"Vzz_1e21_V_per_m2": -2.09, "asymmetry": 0.75, "isotope": "53Cr", "quadrupole_coupling_size_MHz": 7.58, "highest_NQR_line_MHz": 4.13}, "V": {"Vzz_1e21_V_per_m2": 2.5, "asymmetry": 0.69, "Vzz_axis": "at 74° to its shortest bond (to Se)", "isotope": "51V", "quadrupole_coupling_size_MHz": 3.14, "highest_NQR_line_MHz": 0.639}, "Se1": {"Vzz_1e21_V_per_m2": -7.23, "asymmetry": 0.05}, "Se2": {"Vzz_1e21_V_per_m2": -5.93, "asymmetry": 0.27}}}, "structure": {"cell": {"a": 6.039, "b": 3.459, "c": 5.89, "beta": 89.94}, "sites": [["Cr", "1a", 0, 0, 0], ["V", "1e", 0.5, 0.5, 0], ["Se", "2m", 0.3328, 0, 0.7471], ["Se", "2n", 0.1683, 0.5, 0.2501]], "relaxed_in": "r²SCAN+rVV10", "starting_structure": "a calculated one from the Alexandria database"}, "ground_state": {"method": "r²SCAN+rVV10", "program": "dft", "energy_above_hull_meV_per_atom": 43, "magnetic_order": "ferromagnetic", "kind_of_order_is_decided_in_this_method": false}, "notes_on_the_results": {"notes": ["By Löwdin's projections, V's d orbitals hold 3.71 electrons, and dxy + dx²−y² − (dxz + dyz)/2 − dz² is +0.19, with z along the axis of Vzz. These counts move charge from anions to cations, so they compare only between sites with like neighbours, and to about 0.03 electron. A positive imbalance makes Vzz more positive, but uneven p orbitals, which aren't counted, often outweigh it.", "At Cr, Se1 and Se2, a coarser mesh of k-points may change the gradient by up to a quarter, or by 0.04 × 10²¹ V/m² where it is small.", "The remaining notes are on the crystal's structure and ground state.", "The crystal's relaxation moved far from the starting structure.", "The magnetic order is undecided, since the lowest states are too close to rank with confidence."]}, "run_times": {"this_property": ["r²SCAN+rVV10 single point with electric field gradients, 2 runs (6 atoms, spin-polarised): 65 s (1,568 k-points) and 3.0 min (3,060 k-points) on 16 vCPUs.", "r²SCAN+rVV10 single point (6 atoms, 720 k-points, spin-polarised): 6.8 min on 16 vCPUs (Intel Xeon).", "Together these used 2.9 vCPU-hours."]}}